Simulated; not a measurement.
{"formula": "Ca2NF", "space_group": "R-3m", "property": "effective masses", "method": {"name": "r²SCAN without spin–orbit coupling or phonons, as the bare bands' conductivity masses, averaged over each edge's carriers at 300 K", "program": "The DFT code and BoltzTraP2 26.3.1", "known_error": "We have no test on bands as narrow as its holes', whose masses depend strongly on the functional, and whose real carriers often hop as small polarons, while in our tests the electrons' masses of 12 semiconductors were 8% off HSE06's."}, "notes": ["A carrier's mass is the harmonic mean over directions.", "The distance to the next band is the least at one k-point, among the states within 0.1 eV of the edge.", "The remaining notes are on the crystal's structure and ground state.", "The gap in r²SCAN is typically 20 to 30% too narrow, by our tests."], "structure": {"cell": {"a": 3.519, "c": 17.109}, "sites": [["Ca", "6c", 0, 0, 0.2603], ["N", "3a", 0, 0, 0], ["F", "3b", 0, 0, 0.5]], "relaxed_in": "r²SCAN", "starting_structure": "a calculated one from the Materials Project"}, "values": {"electron_mass_mₑ": 0.5, "electron_masses_by_direction_mₑ": {"in the ab plane": 0.48, "along c": 0.56}, "electron_density_of_states_mass_mₑ": 0.49, "effective_density_of_conduction_states_at_300_K_per_cm3": 8.5e+18, "conduction_bottom_at": "Γ", "distance_to_the_next_conduction_band_eV": 2.53, "hole_mass_mₑ": 6.3, "hole_masses_by_direction_mₑ": {"in the ab plane": 4.5, "along c": 31}, "hole_density_of_states_mass_mₑ": 31, "effective_density_of_valence_states_at_300_K_per_cm3": 4.3e+21, "valence_top_at": "Γ", "distance_to_the_next_valence_band_eV": 0.0}, "ground_state": {"method": "r²SCAN", "program": "dft", "energy_above_hull_meV_per_atom": 0, "magnetic_order": "none"}, "notes_on_the_results": {"notes": ["Two bands meet at the valence top, to within 5 meV."]}, "run_times": {"this_property": ["r²SCAN single point with band energies, 5 runs (4 atoms, 196 k-points): from 6 s (bands at 254 k-points) to 9 s (bands at 320 k-points) on 4 vCPUs (AMD EPYC), summing to 39 s.", "BoltzTraP2, band interpolation and Boltzmann transport (4 atoms, 3 bands, 601 irreducible k-points): 11 s on 4 vCPUs (Intel Xeon).", "Together these used 3.3 vCPU-minutes."]}}